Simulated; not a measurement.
{"formula": "KAlS4", "space_group": "P-1", "property": "band gap", "method": {"name": "HSE06, without phonons or spin–orbit coupling, but for the values that name the coupling", "program": "dft", "known_error": "In our tests on 150 semiconductors to which it gave 1 to 4 eV, HSE06 missed the measured gap by 0.3 eV on average, and was up to about 1 eV too narrow in ionic ones."}, "notes": ["HSE06's band edges were sought on its k-mesh, at points where the ground state's bands lie at or near their edges, and where its own levels pointed to a narrower gap. So a place that symmetry doesn't fix is usually taken from those bands, and is only rough.", "Coordinates of k are in the reciprocal axes of the conventional cell."], "caution": "The crystal's structure or ground state is in some doubt; see the notes after the results.", "structure": {"cell": {"a": 6.039, "b": 7.096, "c": 8.22, "alpha": 91.39, "beta": 63.85, "gamma": 74.66}, "sites": [["K", "2i", 0.0596, 0.1615, 0.2033], ["Al", "2i", 0.3296, 0.6006, 0.184], ["S", "2i", 0.0909, 0.3861, 0.6339], ["S", "2i", 0.2677, 0.1831, 0.7556], ["S", "2i", 0.3516, 0.8205, 0.3757], ["S", "2i", 0.4001, 0.7093, 0.9156]], "relaxed_in": "r²SCAN+rVV10", "starting_structure": "a calculated one from the Alexandria database"}, "values": {"band_gap_eV": 2.79, "gap_type": "indirect", "valence_top_at": "zone-boundary point k = (0, 0, 0.5)", "conduction_bottom_at": "near k = (−0.35, 0.33, 0.12)", "least_direct_gap_eV": 3.03, "least_direct_gap_at": "near k = (0.29, 0.22, 0.16)", "band_gap_with_spin_orbit_eV": 2.79}, "ground_state": {"method": "r²SCAN+rVV10", "program": "dft", "energy_above_hull_meV_per_atom": 80, "band_gap_eV": 1.96, "magnetic_order": "none"}, "notes_on_the_results": {"notes": ["Spin–orbit coupling doesn't change the gap in r²SCAN on this structure, and so is taken not to change HSE06's.", "The remaining notes are on the crystal's structure and ground state.", "The crystal's relaxation moved far from the starting structure."]}, "run_times": {"this_property": ["HSE06 single point with band energies (12 atoms, 36 k-points, bands at 10 k-points): 25 s on 16 vCPUs (Intel Xeon).", "r²SCAN single point (12 atoms, 36 k-points): 9 s on 4 vCPUs (Intel Xeon).", "r²SCAN single point (12 atoms, 140 k-points): 16 s on 16 vCPUs (Intel Xeon).", "r²SCAN single point with band energies, 3 runs (12 atoms, 36 k-points): from 8 s (bands at 145 k-points) to 13 s (bands at 60 k-points) on 16 vCPUs (Intel Xeon), summing to 31 s.", "r²SCAN+SOC single point with band energies (12 atoms, 36 k-points, with a search for the band edges over many further k-points): 14 s on 16 vCPUs (Intel Xeon).", "Together these used 24 vCPU-minutes.", "Of these, the runs added for a study of the band edges with spin–orbit coupling (methods run: r²SCAN, r²SCAN+SOC) used 17 vCPU-minutes.", "A calculation may also rest on runs that weren't added for it."]}}